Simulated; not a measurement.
{"formula": "Bi12ZnO20", "space_group": "I23", "property": "Bader charges", "method": {"name": "r²SCAN, with Bader's analysis of the density", "program": "our DFT code", "known_error": "In our tests on over 100 crystals, our DFT code's and VASP's mean charges of an element differed by 0.01 e in the median, and by about 0.3 e at most, in perchlorates, where our DFT code's match a calculation with all the electrons."}, "notes": ["A Bader charge is not an oxidation state: in a salt it's usually smaller, and in an alloy it also counts how the atoms share the space.", "Our own script averages the atoms' charges, and gives any maximum of the density on a bond between two like atoms of a non-metal or metalloid to those atoms.", "Electrons between the atoms, as in an electride, count as an atom's unless the density has a maximum there.", "The values leave out spin–orbit coupling.", "The remaining notes are on the crystal's structure and ground state.", "Without a U, r²SCAN can turn an insulating oxide or halide with moments into a metal.", "r²SCAN can give a metal moments that are too large, or that the real one lacks, and can choose the wrong order."], "caution": "The crystal's structure or ground state is in some doubt; see the notes after the results.", "structure": {"cell": {"a": 10.09}, "sites": [["Bi", "24f", 0.0068, 0.1733, 0.6854], ["Zn", "2a", 0, 0, 0], ["O", "8c", 0.114, 0.114, 0.114], ["O", "8c", 0.313, 0.313, 0.313], ["O", "24f", 0.0145, 0.3669, 0.2509]], "relaxed_in": "r²SCAN", "starting_structure": "a calculated one from the Open Quantum Materials Database"}, "values": {"mean_charges_e": {"Bi": 1.91, "Zn": 1.27, "O": -1.21}, "mean_basin_volumes_Å3": {"Bi": 19.0, "Zn": 10.5, "O": 13.8}}, "ground_state": {"method": "r²SCAN", "program": "our DFT code", "energy_above_hull_meV_per_atom": 58, "magnetic_order": "ferromagnetic", "kind_of_order_is_decided_in_this_method": false}, "notes_on_the_results": {"notes": ["The remaining notes are on the crystal's structure and ground state.", "The magnetic order is undecided, since the lowest states are too close to rank with confidence.", "The ground state's Fermi level lies about 0.3 eV below a gap of about 2.6 eV, with 2 holes between them for every 33 atoms."]}, "run_times": {"this_property": ["Our DFT code, r²SCAN single point with Bader charges (33 atoms, 6×6×6 k-mesh, spin-polarised): 98 s on 16 vCPUs (AMD EPYC)."]}}